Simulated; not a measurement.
{"formula": "HfZrO4", "space_group": "P2_1", "property": "point defect", "of": {"defect": "interstitial H"}, "method": {"name": "r²SCAN supercell at one k-point, searched from several starting structures in PBEsol, corrected for its size, and set against HSE06's band edges, with the energies of the states that are stable or nearly so from a larger supercell of 192 atoms", "program": "VASP 6.6.1, with our DFT code for the band edges and the permittivity, and pydefect 0.10.1 for the correction", "known_error": "Hydrogen's levels were 0.07 eV from measured ones on average in eight semiconductors, though in wide gaps it came out deep where a shallow state is also seen; formation energies were 0.5 eV off for Schottky and Frenkel pairs, nearly all in halides, and a like calculation of neutral oxygen vacancies was 0.8 eV off; those tests had no larger supercell."}, "notes": ["Charges from +1 to −3 were calculated, in a supercell of 96 atoms whose images lie 10.5 Å apart. There, at one mean-value k-point, away from Γ, VASP relaxed 45 defect structures with PBEsol, and then, with r²SCAN, the best at each charge that the defect held. A relaxation stops, often at its first step in the second functional, once it is predicted to gain under 4 meV more in the first or 8 meV in the second, and that gain is counted. One that runs out of steps may have up to 50 meV left. The size correction (after Kumagai and Oba) uses a static permittivity of 20 to 26 by axis.", "A charge more negative than −1 would be unusual for this defect, and isn't counted. Its last electrons may be trapped on the host's atoms beside it. Whether a charge more negative than −1 is stable isn't known, since that turns on an energy that this method can't give.", "Only its likeliest places were calculated, so a lower one may have been missed. Only the nearest neighbours are listed, so longer bonds may be left out. HSE06 often makes so wide a gap too narrow, by a few tenths of an eV or, in the widest, by over 2 eV, so levels may lie further from one edge or both than is given, and one just inside the true gap may be missed. The edges' error also passes into the formation energies of charged states, and of those with a shallow or localised carrier.", "The remaining notes are on the crystal's structure and ground state.", "The gap in r²SCAN is typically 20 to 30% too narrow, by our tests."], "caution": "Some of these results are doubtful; see the notes after them.", "values": {"host_band_gap_eV": 5.71, "stable_charges": [1, -1], "further_charges_may_be_stable": true, "transition_levels": [{"charges": "+1/-1", "above_valence_band_eV": 3.9, "below_conduction_band_eV": 1.81}], "formation_energy_with_fermi_level_at_valence_band_top_eV": {"+1": -1.87, "-1": 5.93}, "formation_energy_with_fermi_level_in_mid_gap_eV": 0.98, "growth_for_these_energies": {"favours_the_defect": "most", "chemical_potentials_from_elements_at_0_K_eV": {"H": -0.71}, "in_equilibrium_with": ["H₂ gas at 1000 K and 1 bar"]}}, "structure": {"cell": {"a": 5.051, "b": 5.078, "c": 5.267, "beta": 90.03}, "sites": [["Hf", "2a", 0.2324, 0, 0.032], ["Zr", "2a", 0.2341, 0.5011, 0.4687], ["O", "2a", 0.0367, 0.2498, 0.7327], ["O", "2a", 0.0386, 0.7501, 0.7709], ["O", "2a", 0.428, 0.1387, 0.3662], ["O", "2a", 0.4338, 0.6433, 0.133]], "relaxed_in": "r²SCAN", "starting_structure": "an ordered model of a disordered alloy, made by putting other elements into a structure from the Materials Project or the Crystallography Open Database and relaxing it with the learned potential PET-OMat"}, "ground_state": {"method": "r²SCAN", "program": "our DFT code", "energy_above_hull_meV_per_atom": 19, "magnetic_order": "none"}, "notes_on_the_results": {"notes": ["Aligned by the mean electrostatic potential, HSE06's valence-band top lies 0.72 eV below r²SCAN's, and its conduction-band bottom 0.42 eV above r²SCAN's, whose gap is 4.57 eV with the supercell's settings. These values leave out spin–orbit coupling, which narrows the ground state's gap by 0.03 eV. Unless it is said below, a deep level stays put while those edges move, so its depth changes by that edge's shift.", "With r²SCAN, VASP also relaxed the states that are stable or nearly so in a larger supercell, of 192 atoms whose images lie 14.3 Å apart, and corrected them likewise. That changed their energies by 0.00 eV at +1, +0.02 eV at 0, +0.03 eV at −1, +0.06 eV at −2 and +0.10 eV at −3. The results include those changes, while the structures, the relaxation that follows a capture and any other state's energy are the first cell's. Counting from the valence-band top, the first cell alone gave (+1/−1) at 3.89 eV; (−1/−3) at 5.17 eV. Not all of that is settled.", "The level (+1/−1) takes more than one electron at once (negative U), and there the charge 0 lies 1.22 eV higher with its electron self-trapped (and its self-interaction taken out).", "At a charge of +1, it has 1 O at 0.99 Å. At a charge of −1, it has 1 Zr at 1.98 Å, 1 Hf at 2.06 Å and 5 O at 2.11 to 2.34 Å. At a charge of −3, it has 1 Zr at 1.92 Å, 2 Hf at 1.97 to 2.09 Å and 3 O at 2.15 to 2.30 Å.", "The following capture's numbers are only for information, and aren't settled, since the energy of one of its two charges isn't. At a charge of −3 the defect can capture a hole from the valence-band top, which frees 5.12 eV. The atoms then move, by 3.7 amu^½ Å in mass-weighted distance, and give 1.03 eV to phonons, so the emission peaks at 4.08 eV. Of that relaxation, 0.27 eV is the correction for the cell's size, mostly for the ions' polarisation beyond it. The motion and its forces are only those within the cell. By the forces that set off that motion, the phonons' mean energy is 53 meV, and so the Huang–Rhys factor is 19. That makes the band 0.55 eV wide at half its height in the cold, and 0.63 eV at 300 K. The two states' parabolas cross 4.0 eV up, which is the classical barrier to capture without light. Any error in HSE06's gap passes into these energies. This capture is at the level (−2/−3), 5.12 eV above the valence-band top and 0.59 eV below the conduction-band bottom. That isn't among the levels above, since the state at a charge of −2 misses being stable by 0.09 eV where it comes nearest. In that state, with one unpaired electron and 52% of the atoms' spin on one Zr, it has 1 Zr at 1.94 Å, 2 Hf at 1.97 to 2.23 Å and 4 O at 2.18 to 2.34 Å, and one O atom has moved 0.7 Å away from it.", "These numbers aren't settled, and are only for information. With the Fermi level at the valence-band top, the formation energy came out at 11.22 eV at a charge of −2 and 16.34 eV at −3. Counted from the valence-band top, the runs put the level (−1/−3) at 5.20 eV.", "With the Fermi level at the valence-band top, the formation energy is 3.25 eV at a charge of 0. By these runs that charge is never stable.", "H₂ is taken as no richer than at 1000 K and 1 bar, and all else is at 0 K. Steam and hydrogen's other gaseous compounds are counted only as solids at 0 K, so in a crystal that hydrogen reduces easily the true formation energy is higher. With the Fermi level less than 1.87 eV above the valence-band top its energy is below zero, so it would form until it had pushed the Fermi level back."]}, "run_times": {"this_property": ["Our DFT code, r²SCAN single point (12 atoms, 90 k-points): 17 s on 4 vCPUs (Intel Xeon Platinum 8488C).", "Our DFT code, HSE06 single point with band energies (12 atoms, 36 k-points, bands at 9 k-points): 2.0 min on 16 vCPUs (AMD EPYC).", "Our DFT code, r²SCAN single point with band energies (12 atoms, 128 k-points, bands at 4 k-points): 21 s on 4 vCPUs (Intel Xeon).", "Our DFT code, r²SCAN DFPT Γ-point phonons, permittivity and Born charges with their ground state (12 atoms, 90 k-points, 90-point k-mesh for the density and further k-points of its own for the field's response): 1.8 min on 4 vCPUs (Intel Xeon 6975P-C).", "pydefect, finite-size charge corrections, 61 runs: 2 to 4 s each on 4 vCPUs (AMD EPYC), summing to 2.5 min.", "Its runs, timed or not, include those on the perfect crystal, and any on an element, but not those behind its hull of competing phases."]}}